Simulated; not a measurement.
{"series": "ZrO2 with 4 La on cation sites, 2 X on cation sites and 2 anion vacancies, in a cell of 32 formula units, stress-free", "what_changes": "the element X", "about": "These values are gathered from the members' own records, and the series may have further members that aren't given here. A pair of members is compared in the methods that have both. The methods disagree on it if two put it in opposite orders, each by more than any stated margin, and it's otherwise too close to tell if one is within that margin. Signs are counted likewise. A percentage is null where the mean size is within the margin. Agreement between methods doesn't show that they're right.", "quantities": [{"quantity": "the monoclinic (P2₁/c) phase's energy over the polar phase's, in meV per formula unit", "methods_and_checks": ["DFT, from structures that the learned potential PET-MAD proposed. Each semilocal functional has its own relaxations, and any other method is a single point on those of r²SCAN+rVV10. The nearest checks against measurements follow, for r²SCAN+rVV10. The tetragonal phase's energy over the monoclinic's at 0 K, against the heats of that change in hot HfO2 and ZrO2: 28% too high on 2 values (mark 30%); the change is 98% off. This missed our marks. Whether the dopants with which one lab found a high remanent polarisation (Y, La, Sr, Ba, Nd, Sm and Er) favour polar over monoclinic HfO2, at 6.25%, more than those with a low one (Al, Ga, In, Mg, Co and Ni): 42 of 42 pairs go the right way. This met our marks. The order within either group wasn't tested. Which way HfO2's phases move with more Y, Sr, Ba, Mg or Ce, against experiment: 5 of 6 go the right way. This met our marks. The wrong one is Mg's."], "members": [{"member": "Si", "note": "The polar phase isn't kept in r²SCAN. Its own record lists a doubt. The cell that is listed as the polar phase is strongly distorted, and lies 26% of the way to the tetragonal phase.", "r²SCAN+rVV10": 19.8, "PBEsol": 1.3, "LDA": 11.4, "HSE06": -3.4}, {"member": "Ge", "note": "The polar phase isn't kept in LDA. Its own record lists a doubt. The cell that is listed as the polar phase is strongly distorted, and lies 27% of the way to the tetragonal phase. Of two searches for the stress-free polar phase, before any neutral vacancy was added, the less distorted cell was kept, which lay 27% of the way to another phase or variant. The other, at 43%, was 5 meV per formula unit lower in r²SCAN+rVV10. In r²SCAN, the monoclinic phase distorted past our own limits for counting it as that phase.", "r²SCAN+rVV10": 6.9, "PBEsol": -9.5, "HSE06": -8.3}, {"member": "Ce", "note": "Its own record lists a doubt. The cell that is listed as the polar phase is strongly distorted, and lies 39% of the way to the tetragonal phase.", "r²SCAN+rVV10": 44.3, "r²SCAN": 28.6, "PBEsol": 27.7, "LDA": 47.2, "HSE06": 16.6}, {"member": "Ti", "note": "The polar phase isn't kept in PBEsol and LDA. Its own record lists a doubt. The cell that is listed as the polar phase is strongly distorted, and lies 42% of the way to the tetragonal phase.", "r²SCAN+rVV10": 1.8, "r²SCAN": -11.6, "HSE06": -21.8}], "agreement": {"margin": 2.0, "all methods": {"on_each_member's_sign": {"agree": 1, "disagree": 2, "too_close_to_tell": 1}, "on_each_pair's_order": {"agree": 6, "disagree": 0}}, "HSE06 against r²SCAN+rVV10": {"on_each_member's_sign": {"agree": 1, "disagree": 2, "too_close_to_tell": 1}, "on_each_pair's_order": {"agree": 6, "disagree": 0}, "mean_difference": -22.4, "mean_absolute_difference_as_percent_of_the_mean_size": 123.2, "mean_absolute_difference_in_changes_between_members_as_percent_of_their_mean_size": 27.0}, "PBEsol against r²SCAN+rVV10": {"on_each_member's_sign": {"agree": 1, "disagree": 1, "too_close_to_tell": 1}, "on_each_pair's_order": {"agree": 3, "disagree": 0}, "mean_difference": -17.2, "mean_absolute_difference_as_percent_of_the_mean_size": 72.5, "mean_absolute_difference_in_changes_between_members_as_percent_of_their_mean_size": 5.6}, "LDA against r²SCAN+rVV10": {"on_each_member's_sign": {"agree": 2, "disagree": 0}, "on_each_pair's_order": {"agree": 1, "disagree": 0}, "mean_difference": -2.75, "mean_absolute_difference_as_percent_of_the_mean_size": 17.6, "mean_absolute_difference_in_changes_between_members_as_percent_of_their_mean_size": 46.1}, "r²SCAN against r²SCAN+rVV10": {"on_each_member's_sign": {"agree": 1, "disagree": 0, "too_close_to_tell": 1}, "on_each_pair's_order": {"agree": 1, "disagree": 0}, "mean_difference": -14.5, "mean_absolute_difference_as_percent_of_the_mean_size": 63.1, "mean_absolute_difference_in_changes_between_members_as_percent_of_their_mean_size": 5.4}}}, {"quantity": "the tetragonal (P4₂/nmc) phase's energy over the polar phase's, in meV per formula unit", "methods_and_checks": ["DFT, from structures that the learned potential PET-MAD proposed. Each semilocal functional has its own relaxations, and any other method is a single point on those of r²SCAN+rVV10. The nearest checks against measurements follow, for r²SCAN+rVV10. The tetragonal phase's energy over the monoclinic's at 0 K, against the heats of that change in hot HfO2 and ZrO2: 28% too high on 2 values (mark 30%); the change is 98% off. This missed our marks. Whether the dopants with which one lab found a high remanent polarisation (Y, La, Sr, Ba, Nd, Sm and Er) favour polar over monoclinic HfO2, at 6.25%, more than those with a low one (Al, Ga, In, Mg, Co and Ni): 42 of 42 pairs go the right way. This met our marks. The order within either group wasn't tested. Which way HfO2's phases move with more Y, Sr, Ba, Mg or Ce, against experiment: 5 of 6 go the right way. This met our marks. The wrong one is Mg's."], "members": [{"member": "Si", "note": "The polar phase isn't kept in r²SCAN. Its own record lists a doubt. The cell that is listed as the polar phase is strongly distorted, and lies 26% of the way to the tetragonal phase. The cell that is listed as tetragonal is so only on average. It has distorted with the cell's own period, and only 46% of the Hf and Zr that could have eight bonds keep them. An undistorted tetragonal phase would lie higher.", "r²SCAN+rVV10": -67.2, "PBEsol": -69.7, "LDA": -85.6, "HSE06": -61.4}, {"member": "Ge", "note": "The polar phase isn't kept in LDA. Its own record lists a doubt. The cell that is listed as the polar phase is strongly distorted, and lies 27% of the way to the tetragonal phase. Of two searches for the stress-free polar phase, before any neutral vacancy was added, the less distorted cell was kept, which lay 27% of the way to another phase or variant. The other, at 43%, was 5 meV per formula unit lower in r²SCAN+rVV10. The cell that is listed as tetragonal is so only on average. It has distorted with the cell's own period, and only 51% of the Hf and Zr that could have eight bonds keep them. An undistorted tetragonal phase would lie higher.", "r²SCAN+rVV10": -60.5, "r²SCAN": -52.6, "PBEsol": -57.2, "HSE06": -52.2}, {"member": "Ce", "note": "Its own record lists a doubt. The cell that is listed as the polar phase is strongly distorted, and lies 39% of the way to the tetragonal phase. The cell that is listed as tetragonal is so only on average. It has distorted with the cell's own period, and only 46% of the Hf and Zr that could have eight bonds keep them. An undistorted tetragonal phase would lie higher.", "r²SCAN+rVV10": -21.7, "r²SCAN": -17.7, "PBEsol": -21.7, "LDA": -31.4, "HSE06": -17.4}, {"member": "Ti", "note": "The polar phase isn't kept in PBEsol and LDA. Its own record lists a doubt. The cell that is listed as the polar phase is strongly distorted, and lies 42% of the way to the tetragonal phase. The cell that is listed as tetragonal is so only on average. It has distorted with the cell's own period, and only 46% of the Hf and Zr that could have eight bonds keep them. An undistorted tetragonal phase would lie higher.", "r²SCAN+rVV10": -32.7, "r²SCAN": -29.6, "HSE06": -30.6}], "agreement": {"margin": 2.0, "all methods": {"on_each_member's_sign": {"agree": 4, "disagree": 0}, "on_each_pair's_order": {"agree": 6, "disagree": 0}}, "HSE06 against r²SCAN+rVV10": {"on_each_member's_sign": {"agree": 4, "disagree": 0}, "on_each_pair's_order": {"agree": 6, "disagree": 0}, "mean_difference": 5.13, "mean_absolute_difference_as_percent_of_the_mean_size": 11.3, "mean_absolute_difference_in_changes_between_members_as_percent_of_their_mean_size": 12.2}, "PBEsol against r²SCAN+rVV10": {"on_each_member's_sign": {"agree": 3, "disagree": 0}, "on_each_pair's_order": {"agree": 3, "disagree": 0}, "mean_difference": 0.267, "mean_absolute_difference_as_percent_of_the_mean_size": 3.9, "mean_absolute_difference_in_changes_between_members_as_percent_of_their_mean_size": 12.7}, "r²SCAN against r²SCAN+rVV10": {"on_each_member's_sign": {"agree": 3, "disagree": 0}, "on_each_pair's_order": {"agree": 3, "disagree": 0}, "mean_difference": 5.0, "mean_absolute_difference_as_percent_of_the_mean_size": 13.1, "mean_absolute_difference_in_changes_between_members_as_percent_of_their_mean_size": 12.4}, "LDA against r²SCAN+rVV10": {"on_each_member's_sign": {"agree": 2, "disagree": 0}, "on_each_pair's_order": {"agree": 1, "disagree": 0}, "mean_difference": -14.0, "mean_absolute_difference_as_percent_of_the_mean_size": 31.6, "mean_absolute_difference_in_changes_between_members_as_percent_of_their_mean_size": 19.1}}}, {"quantity": "the polar phase's gap, in eV", "methods_and_checks": ["DFT, from structures that the learned potential PET-MAD proposed. Each semilocal functional has its own relaxations, and any other method is a single point on those of r²SCAN+rVV10. The gap counts a defect's level. The nearest checks against measurements follow. The HSE06 gap, against a film of Hf0.5Zr0.5O2: 6% too high on 1 value (mark 10%). This met our marks."], "members": [{"member": "Si", "note": "The polar phase isn't kept in r²SCAN. Its own record lists a doubt. The cell that is listed as the polar phase is strongly distorted, and lies 26% of the way to the tetragonal phase.", "r²SCAN+rVV10": 4.13, "PBEsol": 3.67, "LDA": 3.62, "HSE06": 5.24}, {"member": "Ge", "note": "The polar phase isn't kept in LDA. Its own record lists a doubt. The cell that is listed as the polar phase is strongly distorted, and lies 27% of the way to the tetragonal phase. Of two searches for the stress-free polar phase, before any neutral vacancy was added, the less distorted cell was kept, which lay 27% of the way to another phase or variant. The other, at 43%, was 5 meV per formula unit lower in r²SCAN+rVV10.", "r²SCAN+rVV10": 3.87, "r²SCAN": 3.91, "PBEsol": 3.22, "HSE06": 4.98}, {"member": "Ce", "note": "Its own record lists a doubt. The cell that is listed as the polar phase is strongly distorted, and lies 39% of the way to the tetragonal phase.", "r²SCAN+rVV10": 2.01, "r²SCAN": 1.99, "PBEsol": 1.78, "LDA": 1.81, "HSE06": 3.47}, {"member": "Ti", "note": "The polar phase isn't kept in PBEsol and LDA. Its own record lists a doubt. The cell that is listed as the polar phase is strongly distorted, and lies 42% of the way to the tetragonal phase.", "r²SCAN+rVV10": 3.28, "r²SCAN": 3.28, "HSE06": 4.5}], "agreement": {"margin": 0.03, "all methods": {"on_each_member's_sign": {"agree": 4, "disagree": 0}, "on_each_pair's_order": {"agree": 6, "disagree": 0}}, "HSE06 against r²SCAN+rVV10": {"on_each_member's_sign": {"agree": 4, "disagree": 0}, "on_each_pair's_order": {"agree": 6, "disagree": 0}, "mean_difference": 1.23, "mean_absolute_difference_as_percent_of_the_mean_size": 36.9, "mean_absolute_difference_in_changes_between_members_as_percent_of_their_mean_size": 16.7}, "PBEsol against r²SCAN+rVV10": {"on_each_member's_sign": {"agree": 3, "disagree": 0}, "on_each_pair's_order": {"agree": 3, "disagree": 0}, "mean_difference": -0.447, "mean_absolute_difference_as_percent_of_the_mean_size": 13.4, "mean_absolute_difference_in_changes_between_members_as_percent_of_their_mean_size": 19.8}, "r²SCAN against r²SCAN+rVV10": {"on_each_member's_sign": {"agree": 3, "disagree": 0}, "on_each_pair's_order": {"agree": 3, "disagree": 0}, "mean_difference": 0.00667, "mean_absolute_difference_as_percent_of_the_mean_size": 0.7, "mean_absolute_difference_in_changes_between_members_as_percent_of_their_mean_size": 3.2}, "LDA against r²SCAN+rVV10": {"on_each_member's_sign": {"agree": 2, "disagree": 0}, "on_each_pair's_order": {"agree": 1, "disagree": 0}, "mean_difference": -0.355, "mean_absolute_difference_as_percent_of_the_mean_size": 11.6, "mean_absolute_difference_in_changes_between_members_as_percent_of_their_mean_size": 14.6}}}]}